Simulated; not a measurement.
{"series": "Permittivity and gap: perovskite BaTiO₃ with 1 Na for Ba in 8 formula units, made neutral, with its cations in a quasi-random order, stress-free", "what_changes": "what makes it neutral", "about": "These values are gathered from the members' own records, and the series may have further members that aren't given here. A pair of members is compared in the methods that have both. The methods disagree on it if two put it in opposite orders, each by more than any stated margin, and it's otherwise too close to tell if one is within that margin. Signs are counted likewise. A percentage is null where the mean size is within the margin. Agreement between methods doesn't show that they're right.", "quantities": [{"quantity": "1000 over the mean static permittivity", "methods_and_checks": ["DFT in VASP at 0 K, in small ordered cells, from structures that the learned potential PET-MAD proposed. Each functional has its own relaxations. A ferroelectric cell's permittivity is that of one frozen domain. So a dopant or strain that makes it more polar can lower it here, and yet raise it at room temperature, by bringing the Curie point nearer. No such permittivity has a check against measurements. Of the checks against measurements that bear on such cells, r²SCAN+rVV10 passed 2 and missed 3, as the members' records say. It missed the check of changes with doping and alloying. A doped cell is one arrangement in one shape of cell, either of which can decide the sign of a change."], "members": [{"member": "1 Nb for Ti", "note": "By formal charges, its ions' shifts give a polarisation in µC/cm² of 21.5 in r²SCAN+rVV10, 21.1 in PBEsol and 17.6 in the LDA. Its own record lists a doubt.", "r²SCAN+rVV10": 14.1, "PBEsol": 14.0, "LDA": 12.5}, {"member": "1 Ta for Ti", "note": "By formal charges, its ions' shifts give a polarisation in µC/cm² of 21.2 in r²SCAN+rVV10, 20.9 in PBEsol and 17.3 in the LDA. Its own record lists a doubt.", "r²SCAN+rVV10": 18.1, "PBEsol": 16.8, "LDA": 13.2}], "agreement": {"margin": 0.4, "all methods": {"on_each_member's_sign": {"agree": 2, "disagree": 0}, "on_each_pair's_order": {"agree": 1, "disagree": 0}}, "PBEsol against r²SCAN+rVV10": {"on_each_member's_sign": {"agree": 2, "disagree": 0}, "on_each_pair's_order": {"agree": 1, "disagree": 0}, "mean_difference": -0.7, "mean_absolute_difference_as_percent_of_the_mean_size": 4.3, "mean_absolute_difference_in_changes_between_members_as_percent_of_their_mean_size": 30.0}, "LDA against r²SCAN+rVV10": {"on_each_member's_sign": {"agree": 2, "disagree": 0}, "on_each_pair's_order": {"agree": 1, "disagree": 0}, "mean_difference": -3.25, "mean_absolute_difference_as_percent_of_the_mean_size": 20.2, "mean_absolute_difference_in_changes_between_members_as_percent_of_their_mean_size": 82.5}}}, {"quantity": "the permittivity between fields of ±1 MV/cm along the most polarisable axis", "methods_and_checks": ["DFT in VASP at 0 K, in small ordered cells, from structures that the learned potential PET-MAD proposed. Each functional has its own relaxations. Of the checks against measurements that bear on such cells, r²SCAN+rVV10 passed none and missed 1, as the members' records say. A doped cell is one arrangement in one shape of cell, either of which can decide the sign of a change."], "members": [{"member": "1 Nb for Ti", "note": "The field switches it in the LDA. Its own record lists a doubt.", "r²SCAN+rVV10": 71.5, "PBEsol": 74.6, "LDA": 250.0}, {"member": "1 Ta for Ti", "note": "The field switches it in the LDA. Its own record lists a doubt.", "r²SCAN+rVV10": 58.7, "PBEsol": 68.0, "LDA": 240.0}], "agreement": {"margin": 2.1, "all methods": {"on_each_member's_sign": {"agree": 2, "disagree": 0}, "on_each_pair's_order": {"agree": 1, "disagree": 0}}, "PBEsol against r²SCAN+rVV10": {"on_each_member's_sign": {"agree": 2, "disagree": 0}, "on_each_pair's_order": {"agree": 1, "disagree": 0}, "mean_difference": 6.2, "mean_absolute_difference_as_percent_of_the_mean_size": 9.5, "mean_absolute_difference_in_changes_between_members_as_percent_of_their_mean_size": 48.4}, "LDA against r²SCAN+rVV10": {"on_each_member's_sign": {"agree": 2, "disagree": 0}, "on_each_pair's_order": {"agree": 1, "disagree": 0}, "mean_difference": 180.0, "mean_absolute_difference_as_percent_of_the_mean_size": 276.3, "mean_absolute_difference_in_changes_between_members_as_percent_of_their_mean_size": 21.9}}}, {"quantity": "the gap, in eV", "methods_and_checks": ["DFT in VASP at 0 K, in small ordered cells, from structures that the learned potential PET-MAD proposed. Each functional has its own relaxations, but for the hybrids and any G₀W₀, which are on the r²SCAN+rVV10 structures. Of the checks against measurements that bear on such cells, HSE06 passed 1 and missed none, as the members' records say. A doped cell is one arrangement in one shape of cell, either of which can decide the sign of a change."], "members": [{"member": "1 Nb for Ti", "note": "Its own record lists a doubt.", "r²SCAN+rVV10": 2.52, "PBEsol": 2.12, "LDA": 2.0, "HSE06": 3.59, "dielectric-dependent hybrid": 3.63}, {"member": "1 Ta for Ti", "note": "Its own record lists a doubt.", "r²SCAN+rVV10": 2.64, "PBEsol": 2.23, "LDA": 2.09, "HSE06": 3.74, "dielectric-dependent hybrid": 3.79}], "agreement": {"margin": 0.02, "all methods": {"on_each_member's_sign": {"agree": 2, "disagree": 0}, "on_each_pair's_order": {"agree": 1, "disagree": 0}}, "PBEsol against r²SCAN+rVV10": {"on_each_member's_sign": {"agree": 2, "disagree": 0}, "on_each_pair's_order": {"agree": 1, "disagree": 0}, "mean_difference": -0.405, "mean_absolute_difference_as_percent_of_the_mean_size": 15.7, "mean_absolute_difference_in_changes_between_members_as_percent_of_their_mean_size": 8.3}, "LDA against r²SCAN+rVV10": {"on_each_member's_sign": {"agree": 2, "disagree": 0}, "on_each_pair's_order": {"agree": 1, "disagree": 0}, "mean_difference": -0.535, "mean_absolute_difference_as_percent_of_the_mean_size": 20.7, "mean_absolute_difference_in_changes_between_members_as_percent_of_their_mean_size": 25.0}, "HSE06 against r²SCAN+rVV10": {"on_each_member's_sign": {"agree": 2, "disagree": 0}, "on_each_pair's_order": {"agree": 1, "disagree": 0}, "mean_difference": 1.08, "mean_absolute_difference_as_percent_of_the_mean_size": 42.1, "mean_absolute_difference_in_changes_between_members_as_percent_of_their_mean_size": 25.0}, "dielectric-dependent hybrid against r²SCAN+rVV10": {"on_each_member's_sign": {"agree": 2, "disagree": 0}, "on_each_pair's_order": {"agree": 1, "disagree": 0}, "mean_difference": 1.13, "mean_absolute_difference_as_percent_of_the_mean_size": 43.8, "mean_absolute_difference_in_changes_between_members_as_percent_of_their_mean_size": 33.3}}}]}